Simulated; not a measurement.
{"series": "Al in place of Sc at the asymmetric 35.4° boundary (1 -4 1)/(-11 -4 5) (Σ27) of Al3Sc (L12)", "what_changes": "the coverage", "about": "These values are gathered from the members' own records, and the series may have further members that aren't given here. A pair of members is compared in the methods that have both. The methods disagree on it if two put it in opposite orders, each by more than any stated margin, and it's otherwise too close to tell if one is within that margin. Signs are counted likewise. A percentage is null where the mean size is within the margin. Agreement between methods doesn't show that they're right.", "quantities": [{"quantity": "the added specific resistance at 300 K, in fΩ m²", "methods_and_checks": ["Plane-wave DFT, of one flat boundary in a small repeat, which r²SCAN relaxed from learned potentials' proposals. Clean, it has about 1.8 fΩ m² in r²SCAN. A resistance is from the Landauer transmission, and leaves out the perfect crystals' ballistic one. We found no usable measurement of what a known amount of an impurity adds to a boundary's resistance. On elemental metals' clean boundaries this method missed its lab check, as in earlier studies, since real polycrystals resisted up to several times as much. These energies haven't been compared with measurements."], "members": [{"member": "0.94 per nm²", "note": "The added resistance includes any change of the host's own form, which wasn't told apart from the guests' effect.", "r²SCAN": -0.129, "PBEsol": -0.122, "LAK": -0.129}, {"member": "1.88 per nm²", "note": "The added resistance includes any change of the host's own form, which wasn't told apart from the guests' effect.", "r²SCAN": -0.063, "PBEsol": -0.059, "LAK": -0.064}, {"member": "3.76 per nm²", "note": "The added resistance includes any change of the host's own form, which wasn't told apart from the guests' effect.", "r²SCAN": -0.023, "PBEsol": -0.026, "LAK": -0.023}], "agreement": {"margin": 0.03, "all methods": {"on_each_member's_sign": {"agree": 2, "disagree": 0, "too_close_to_tell": 1}, "on_each_pair's_order": {"agree": 3, "disagree": 0}}, "PBEsol against r²SCAN": {"on_each_member's_sign": {"agree": 2, "disagree": 0, "too_close_to_tell": 1}, "on_each_pair's_order": {"agree": 3, "disagree": 0}, "mean_difference": 0.00267, "mean_absolute_difference_as_percent_of_the_mean_size": 6.5, "mean_absolute_difference_in_changes_between_members_as_percent_of_their_mean_size": 9.4}, "LAK against r²SCAN": {"on_each_member's_sign": {"agree": 2, "disagree": 0, "too_close_to_tell": 1}, "on_each_pair's_order": {"agree": 3, "disagree": 0}, "mean_difference": -0.000333, "mean_absolute_difference_as_percent_of_the_mean_size": 0.5, "mean_absolute_difference_in_changes_between_members_as_percent_of_their_mean_size": 0.9}}}, {"quantity": "the segregation energy from the bulk, in eV for each guest, which favours the boundary if negative", "methods_and_checks": ["Plane-wave DFT, of one flat boundary in a small repeat, which r²SCAN relaxed from learned potentials' proposals. Clean, it has about 1.8 fΩ m² in r²SCAN. A resistance is from the Landauer transmission, and leaves out the perfect crystals' ballistic one. We found no usable measurement of what a known amount of an impurity adds to a boundary's resistance. On elemental metals' clean boundaries this method missed its lab check, as in earlier studies, since real polycrystals resisted up to several times as much. These energies haven't been compared with measurements."], "members": [{"member": "0.94 per nm²", "note": "The added resistance includes any change of the host's own form, which wasn't told apart from the guests' effect.", "r²SCAN": -1.76, "PBEsol": -1.75, "RPBE": -1.53}, {"member": "1.88 per nm²", "note": "The added resistance includes any change of the host's own form, which wasn't told apart from the guests' effect.", "r²SCAN": -1.44, "PBEsol": -1.41, "RPBE": -1.24}, {"member": "3.76 per nm²", "note": "The added resistance includes any change of the host's own form, which wasn't told apart from the guests' effect.", "r²SCAN": -1.2, "PBEsol": -1.14, "RPBE": -1.0}], "agreement": {"margin": 0.1, "all methods": {"on_each_member's_sign": {"agree": 3, "disagree": 0}, "on_each_pair's_order": {"agree": 3, "disagree": 0}}, "PBEsol against r²SCAN": {"on_each_member's_sign": {"agree": 3, "disagree": 0}, "on_each_pair's_order": {"agree": 3, "disagree": 0}, "mean_difference": 0.0333, "mean_absolute_difference_as_percent_of_the_mean_size": 2.3, "mean_absolute_difference_in_changes_between_members_as_percent_of_their_mean_size": 8.9}, "RPBE against r²SCAN": {"on_each_member's_sign": {"agree": 3, "disagree": 0}, "on_each_pair's_order": {"agree": 3, "disagree": 0}, "mean_difference": 0.21, "mean_absolute_difference_as_percent_of_the_mean_size": 14.3, "mean_absolute_difference_in_changes_between_members_as_percent_of_their_mean_size": 5.4}}}]}